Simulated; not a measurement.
{"formula": "LaMnGe2", "space_group": "Cmcm", "property": "altermagnetism and spin splitting", "method": {"name": "r²SCAN", "program": "dft", "known_error": "Its classing of a given order agreed with a second analysis for all 137 antiferromagnets in our tests, so it is as sure as the calculated order and structure."}, "notes": ["In the calculated order, spins are opposed in all of the Mn–Mn pairs at 3.02 Å and in none at 4.26 Å. The real crystal's pattern can be another.", "The remaining notes are on the crystal's structure and ground state.", "r²SCAN can give a metal moments that are too large, or that the real one lacks, and can choose the wrong order."], "values": {"is_altermagnet": false, "largest_spin_moment_within_a_sphere_μB": 3.71}, "structure": {"cell": {"a": 4.288, "b": 18.602, "c": 4.265}, "sites": [["La", "4c", 0, 0.0994, 0.25], ["Mn", "4c", 0, 0.751, 0.25], ["Ge", "4c", 0, 0.3246, 0.25], ["Ge", "4c", 0, 0.4647, 0.25]], "relaxed_in": "r²SCAN", "starting_structure": "a calculated one, made by putting other elements into a structure from the Materials Project or the Crystallography Open Database and relaxing it with the learned potential PET-OMat"}, "ground_state": {"method": "r²SCAN", "program": "dft", "energy_above_hull_meV_per_atom": 15, "magnetic_order": "antiferromagnetic"}, "notes_on_the_results": {"notes": ["It isn't an altermagnet, since a translation takes one spin's atoms to the other's, which makes the two spins' bands the same at every k-point. None of the orders that were searched is one."]}}